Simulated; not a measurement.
{"formula": "Sr3Fe2O5Cl2", "space_group": "I4/mmm", "property": "band gap", "method": {"name": "HSE06, without phonons or spin–orbit coupling", "program": "dft", "known_error": "In our tests on 44 magnetic insulators of 3d metals, HSE06 missed the measured gap, mostly an edge of absorption, by 0.7 eV on average, and was usually too wide."}, "notes": ["Whether the gap is direct is judged in the zone of the magnetic cell, which is twice as large as the crystal's primitive cell and folds its bands.", "Excitations within a partly filled d shell can absorb light far below this gap.", "The remaining notes are on the crystal's structure and ground state.", "r²SCAN+U can choose the wrong magnetic order, or give one to a crystal that really has none."], "values": {"band_gap_eV": 3.66, "gap_type": "indirect", "least_direct_gap_eV": 3.69, "sizes_of_the_largest_moments_within_atomic_spheres_μB": {"Fe": 3.81}}, "measured": ["The measured optical gap is 2.2 eV, from a Tauc plot that assumes a direct gap, at room temperature, by spectroscopic ellipsometry, on a single crystal, taken here to be of the form with space group I4/mmm (May et al., Physical Review Materials, 2025).", "A measured optical gap includes the effect of vibrations, which usually narrow it, by as much as 1 eV in the widest gaps. The exciton's binding lowers it too, and only some calculations include that. It can lie above a calculated one where the gap is indirect or forbidden, or where it is read from a Tauc plot, which depends on the kind of transition that is assumed.", "Measured: ordered moment 4.4 μB (for Fe, neutron powder diffraction at low temperature)."], "structure": {"cell": {"a": 3.953, "c": 23.923}, "sites": [["Sr", "2a", 0, 0, 0], ["Sr", "4e", 0, 0, 0.1559], ["Fe", "4e", 0, 0, 0.4215], ["O", "2b", 0, 0, 0.5], ["O", "8g", 0, 0.5, 0.0894], ["Cl", "4e", 0, 0, 0.2959]], "relaxed_in": "r²SCAN+U (U = 2.5 eV on Fe)", "starting_structure": "a measured one from the Crystallography Open Database"}, "ground_state": {"method": "r²SCAN+U", "program": "dft", "energy_above_hull_meV_per_atom": 0, "band_gap_eV": 2.64, "magnetic_order": "antiferromagnetic"}, "run_times": {"this_property": ["HSE06 single point with band energies (24 atoms, 20 k-points, bands at 9 k-points, spin-polarised): 99 s on 16 vCPUs (AMD EPYC)."]}}